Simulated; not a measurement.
{"fragment": "Rh(acac)3", "formula": "RhC15H21O6", "covered_by": "O*, 10 in the cell, or 5.6 a nm²", "abbreviations": {"acac": "acetylacetonate, C5H7O2"}, "face": "Rh(211)", "about": "Part of a network of reactions for the thermal atomic layer deposition of Rh on itself. The slab was cut from the crystal at rev-vdW-DF2's lattice (a = 3.811 Å), and is 8.4 Å thick, with its lowest 50% of atoms held. It has (111) terraces three atoms wide, between (100) steps. In rev-vdW-DF2's tests of this slab with Cl, CO and an adatom, a finer k-mesh than the energies' moved an energy of adsorption by up to 0.02 eV (1.3%), a wider cell (where the site was the same) by 0.006 eV (0.4%), and more held layers by 0.03 eV (1.7%), where the percentages are of those energies' mean size. The clean slab has no moment in rev-vdW-DF2, but r²SCAN+rVV10 has a magnetic state that is 2 meV an atom lower, which isn't used.", "method": "Plane-wave PAW DFT in our DFT code. rev-vdW-DF2 made the structures and vibrations, from starts that learned potentials proposed, and r²SCAN+rVV10, optB88-vdW and RPBE are single points on those structures. optB88-vdW is close kin to rev-vdW-DF2, so their agreement shows little. RPBE has no dispersion, so it binds large fragments too weakly, to the slab and to each other. A star marks what is adsorbed. Energies are electronic, with no zero-point energy unless they say so. PET-MAD ran with D3 dispersion. The slab is Rh120, with its lowest 60 atoms held, in a cell of 1.78 nm² by 30 Å, with a dipole correction. Its k-mesh is 2×2 shifted for structures and 2×2 shifted for energies, which are extrapolated from a Gaussian smearing of 0.2 eV. Each energy had a search for lower electronic states. rev-vdW-DF2's also tested for a magnet, and the other methods have spin only where it found one. In a bond or a structure the slab's atoms are marked (s) and the layer's (l), and z is from the slab's highest atom under the layer alone. Atoms count as bonded within 1.22 times the sum of their covalent radii plus 0.1 Å, and hollows of different stacking aren't told apart. Wavenumbers are with the slab held still, so by the reduced mass the stretch of a bond to one of its atoms is too low, by up to about half where that atom is much the lighter. The layer is held still too, so the stretch of a heavy atom's bond to one of its light atoms can be several times too low. The layer's copies are spectators, and whatever the equation names is added to them. Every structure has that same count, which stay whole on the slab but are arranged anew, and its energy is taken against the layer alone, as its own search arranged it, which needn't be the lowest way. What is added can squeeze the spectators into the rest of a small cell, which can cost more than on a wide face at this coverage. Only a metal atom that is added, bare or in a complex, may bond to spectators, and not if one of its ligands is their like. Any other bond to one counts as another species, and so as another step. Whether such a layer would form, or last at a process's temperature, isn't tested here.", "the_layer_alone_in_rev-vdW-DF2": {"copies_by_their_bonds": {"O to 3 Rh": 10}}, "known_errors": ["Against 9 binding energies of H, O and small molecules on Ru, Rh and Ir, derived from measurements, the mean absolute error was 0.33 eV (29% of the mean size) in rev-vdW-DF2, 0.49 (43%) in r²SCAN+rVV10, 0.33 (29%) in optB88-vdW and 0.29 (25%) in RPBE. In rev-vdW-DF2, all of them were too strong. RPBE's error is mostly that of NH₃ and two alkanes, which it binds too weakly or not at all. In rev-vdW-DF2, 7 differences between them of over 0.2 eV (0.61 on average) were 25% off, and 100% had the right sign. So rev-vdW-DF2 missed our pass mark (0.2 eV and 25%, with differences under 50% off and 85% right in sign). Trends between faces are barely tested. No measured case had a halogen, a precursor or a large ligand, or was on Mo or a compound.", "In all 26 whole reactions that were checked against tabulated enthalpies (of metal halides, carbonyls and RuO₄), all four methods put the way from the gaseous precursor to the film too far uphill, by a mean 1.6 to 1.9 eV a molecule (47% to 57% of the mean size). Their spread doesn't show this error, and how it's shared among the steps is unknown.", "That check is of clean faces. Among spectators only two values were checked, water's binding among O on Ru and CO's barrier to burning among O on Rh (with 0.44 of a layer, against the measured 0.5), and the mean absolute error was 0.18 eV (20% of the mean size) in rev-vdW-DF2, 0.33 (37%) in r²SCAN+rVV10, 0.18 (21%) in optB88-vdW and 0.27 (30%) in RPBE. These are too few for a pass.", "A lower arrangement may exist. A fragment that is no step's reactant has seldom had such a start.", "Of 161 random states and tops on covered faces, a search twice as long from another seed found one lower by over 0.1 eV for 29 (18%), by 1.12 eV at most, and only a higher one for 25. It found one for 1 of the 2 that had none.", "In 14 random cases with no spin in the narrower cells, VASP's r²SCAN+rVV10 gave the saddles' heights over their two ends within 0.008 eV of this program's on average (1.0% of their mean size), and 0.04 eV at worst."], "search": "The learned potential PET-MAD relaxed 56 starts, and then 32 changes to the lowest. The starts brought the free molecule down onto the layer or into a hole in it, or took its poses from the clean face, so a lower form may lie behind a barrier. One more had DFT's state on the clean face, held while the spectators settled. Another learned potential relaxed the lowest again. DFT relaxed 6 of the proposed structures.", "reaction": "Rh(acac)3(g) → Rh(acac)3*", "its_energy_eV": {"covered": {"rev-vdW-DF2": -1.47, "r²SCAN+rVV10": -1.95, "optB88-vdW": -1.83, "RPBE": 0.89, "range": "2.84 eV, 185% of their mean size (0.48 eV without RPBE)", "signs": "differ, but only by RPBE's"}, "clean": {"rev-vdW-DF2": -2.83, "r²SCAN+rVV10": -3.49, "optB88-vdW": -2.98, "RPBE": 0.02}}, "rise_from_the_clean_face_eV": {"rev-vdW-DF2": 1.36, "r²SCAN+rVV10": 1.54, "optB88-vdW": 1.15, "RPBE": 0.86, "range": "0.68 eV, 55% of their mean size (0.39 eV without RPBE)", "signs": "agree"}, "in_rev-vdW-DF2": {"bonded": "C to 1 Rh", "bonded_on_the_clean_face": "C to 1 Rh (×3); O to 1 Rh", "bonds_to_the_slab_Å": {"C36–Rh(s)": [2.26]}, "own_bonds_Å": {"C2–C6": 1.5, "Rh1–O7": 2.0, "C6–O7": 1.28, "C6–C8": 1.41, "C8–C10": 1.4, "C10–C11": 1.5, "Rh1–O15": 2.0, "C10–O15": 1.28, "C16–C20": 1.51, "Rh1–O21": 2.01, "C20–O21": 1.28, "C20–C22": 1.4, "C22–C24": 1.41, "C24–C25": 1.51, "Rh1–O29": 2.0, "C24–O29": 1.28, "C30–C34": 1.5, "Rh1–O35": 2.01, "C34–O35": 1.27, "C34–C36": 1.45, "C36–C38": 1.45, "C38–C39": 1.5, "Rh1–O43": 2.02, "C38–O43": 1.27}, "bader_charge_e": 0.29, "bader_charges_e": {"Rh1": 1.44, "C2": -0.0, "C6": 0.74, "O7": -1.04, "C8": -0.06, "C10": 0.73, "C11": 0.02, "O15": -1.04, "C16": 0.02, "C20": 0.74, "O21": -1.05, "C22": -0.05, "C24": 0.75, "C25": 0.02, "O29": -1.04, "C30": -0.0, "C34": 0.81, "O35": -1.03, "C36": -0.11, "C38": 0.79, "C39": 0.0, "O43": -1.05}, "work_function_eV": {"the_layer_alone": 5.63, "with_it": 4.34}, "wavenumbers_cm-1": "20 27 37 41 44 51 54 65 78 82 87 93 102 107 127 134 135 154 173 180 191 195 203 214 224 234 241 259 260 264 274 284 314 341 342 346 413 430 436 443 457 462 535 537 544 613 627 631 649 652 659 677 682 687 771 777 842 910 922 924 926 941 942 967 993 995 1004 1004 1008 1013 1013 1016 1018 1019 1020 1158 1189 1196 1211 1253 1256 1302 1324 1344 1345 1347 1349 1379 1384 1386 1401 1405 1407 1410 1418 1421 1422 1422 1428 1435 1444 1458 1480 1505 1507 1514 1526 1544 2788 2853 2944 2948 2957 2958 2959 2968 3002 3006 3013 3015 3047 3049 3050 3055 3055 3058 3068 3114 3118", "to_the_nearest_spectators_Å": ["H33–O(l) 2.35", "H42–O(l) 2.47", "H9–O(l) 2.51"], "structure_Å": "Rh1 0.00 0.00 3.89; C2 -0.55 3.82 2.23; H3 0.08 4.72 2.19; H4 -0.97 3.63 1.22; H5 -1.41 4.00 2.90; C6 0.19 2.61 2.72; O7 -0.51 1.53 2.71; C8 1.52 2.73 3.15; H9 2.00 3.68 2.95; C10 2.28 1.75 3.81; C11 3.75 1.98 4.02; H12 4.04 3.02 3.81; H13 4.03 1.72 5.05; H14 4.32 1.32 3.35; O15 1.85 0.64 4.27; C16 0.42 -2.79 7.10; H17 -0.10 -3.64 6.63; H18 1.50 -2.99 7.01; H19 0.14 -2.74 8.16; C20 0.08 -1.52 6.36; O21 0.37 -1.56 5.11; C22 -0.49 -0.44 7.05; H23 -0.66 -0.59 8.12; C24 -0.85 0.81 6.53; C25 -1.45 1.85 7.44; H26 -1.50 1.51 8.48; H27 -0.85 2.77 7.38; H28 -2.46 2.10 7.09; O29 -0.73 1.20 5.31; C30 1.36 -3.46 2.04; H31 1.95 -3.64 2.95; H32 2.09 -3.09 1.29; H33 0.90 -4.39 1.69; C34 0.37 -2.37 2.34; O35 0.86 -1.23 2.55; C36 -1.04 -2.70 2.43; H37 -1.25 -3.77 2.46; C38 -2.05 -1.88 3.07; C39 -3.46 -2.39 3.19; H40 -3.73 -2.41 4.25; H41 -3.58 -3.39 2.75; H42 -4.14 -1.69 2.68; O43 -1.85 -0.74 3.59; Rh(s) -1.59 -2.44 0.25; O(l) 0.25 -6.11 0.22; O(l) -4.43 -0.38 0.61; O(l) 2.21 4.79 0.71"}, "run_times": ["a search for a fragment's layers with the learned potential PET-MAD (160 atoms): 5,590 s on 16 vCPUs (Intel Xeon).", "anneals by molecular dynamics, and relaxations with a learned potential, and not DFT (130 atoms): 33 s on one shared H100.", "relaxations with a learned potential, and not DFT, 2 runs (130 to 173 atoms): 1 to 3 s each on one shared H100.", "rev-vdW-DF2 relaxation of a slab in our DFT code, 10 runs (130 to 173 atoms): 107 to 2,738 s each on 16 vCPUs (AMD EPYC, Intel Xeon).", "rev-vdW-DF2 single point on a slab in our DFT code, with a search for lower electronic states, 4 runs (130 to 173 atoms): 101 to 1,272 s each on 16 vCPUs (AMD EPYC, Intel Xeon).", "a search for a fragment's poses with the learned potential PET-MAD (163 atoms): 2,488 s on 16 vCPUs (AMD EPYC).", "a search for a fragment's poses among spectators with the learned potential PET-MAD (173 atoms): 1,231 s on 16 vCPUs (AMD EPYC).", "a search for spectators' places around a held fragment with the learned potential PET-MAD (173 atoms): 222 s on 16 vCPUs (AMD EPYC).", "r²SCAN+rVV10 single point on a slab in our DFT code, with a search for lower electronic states, 2 runs (130 to 173 atoms): 459 to 810 s each on 16 vCPUs (Intel Xeon).", "optB88-vdW single point on a slab in our DFT code, with a search for lower electronic states, 2 runs (130 to 173 atoms): 178 to 196 s each on 16 vCPUs (Intel Xeon).", "RPBE single point on a slab in our DFT code, with a search for lower electronic states, 2 runs (130 to 173 atoms): 77 to 139 s each on 16 vCPUs (AMD EPYC, Intel Xeon).", "rev-vdW-DF2 force constants of an adsorbate by finite differences in our DFT code, 8 runs (173 atoms): 2,129 to 5,442 s each on 16 vCPUs (AMD EPYC, Intel Xeon)."]}